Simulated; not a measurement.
{"material": "amorphous Sc₀.₈Ti₀.₂O₁.₆ on InP", "family": "amorphous insulators on silicon, germanium and other cubic channels", "design": {"channel": "InP", "host": "Sc", "guest": "Ti", "share": 0.2, "nitrogen": 0}, "what": "one cell of amorphous Sc₀.₈Ti₀.₂O₁.₆", "formula": "Sc32Ti8O64", "method": "Quenched from the melt with the learned potential PET-MAD, which also gave the vibrations, and relaxed with its cell in r²SCAN (our DFT code). The gap with vibrations is from one snapshot, so its difference from the gap at rest is noisy. A gap is at Γ. It passes over one filled level for every 20 anions, and up to as many empty ones that are spread over fewer than ten atoms. The optical permittivity is from r²SCAN in VASP.", "check_against_measurements": {"summary": "This method failed its check, against internal photoemission from one group on 12 channels and photoemission from seven groups on silicon. Between channels, a change in the insulator's conduction edge over the channel's valence edge was 0.68 eV off (root mean square), where 0.5 was allowed and predicting no change gives 0.70. A change of insulator was 0.69 eV off for electrons, against 0.64, and 0.87 for holes, against 0.92. Without silica, both were about twice as far off as predicting no change. Against internal photoemission, the conduction edges of insulators other than silica lay 0.5 eV too low on silicon, on average, and 0.5 eV too high on germanium. Barriers for holes were 0.7 eV too high on average, and Al₂O₃'s and HfO₂'s on silicon 0.9 to 2.3 eV too high. Nine of the alloy channels weren't compared, SiGe among them. The channel's gap, which the barrier for electrons subtracts, is unchecked, as are the density, the permittivity and the bonds.", "properties": {}}, "caveats": ["By our own rule, a cell is partly crystallised if its cations' strongest Bragg peak is over half a perfect crystal's. Glassy ones have 0.15 to 0.4 of it, and some lie between.", "The hybrid's gaps of these glasses can miss those of real films by about 2 eV either way. Silica's is 9.9 eV against a measured 8.9 (Afanas'ev and Stesmans, 2000)."], "quench_ps": 14.7, "partly_crystallised": false, "density_g_cm3": 3.629, "optical_permittivity_zz": 4.372, "gap_ev": {"r2scan": 3.924, "hse06": 5.2, "dielectric_dependent_pbe0": 5.759, "dielectric_dependent_pbe0_with_vibrations": 5.336}, "cations": {"Sc": {"anions_around": 6.031, "median_bond_angstrom": 2.117}, "Ti": {"anions_around": 5.375, "median_bond_angstrom": 1.898}}, "largest_force_left_ev_angstrom": 0.043, "structure_from_learned_potential": {"lattice_angstrom": [[10.974, 0.0, 0.0], [0.0, 10.974, 0.0], [0.0, 0.0, 10.974]], "sites_fractional": [["Sc", 0.9757, 0.5117, 0.2212], ["O", 0.3755, 0.2061, 0.6782], ["O", 0.8521, 0.1101, 0.5139], ["Sc", 0.0307, 0.1482, 0.984], ["Ti", 0.1159, 0.2324, 0.2397], ["O", 0.7633, 0.725, 0.9461], ["O", 0.5491, 0.1647, 0.8603], ["Ti", 0.2846, 0.8958, 0.5732], ["O", 0.6739, 0.9762, 0.3787], ["O", 0.0958, 0.606, 0.0947], ["O", 0.3146, 0.6142, 0.4756], ["Ti", 0.8167, 0.2307, 0.1862], ["O", 0.7486, 0.3253, 0.4717], ["O", 0.2695, 0.7414, 0.9612], ["Sc", 0.9668, 0.6637, 0.9614], ["Sc", 0.4043, 0.2594, 0.2798], ["Ti", 0.2258, 0.6187, 0.6154], ["O", 0.5027, 0.3182, 0.1352], ["Sc", 0.4463, 0.3968, 0.5176], ["Sc", 0.2704, 0.146, 0.8225], ["O", 0.3452, 0.6357, 0.2069], ["Sc", 0.4669, 0.4942, 0.1394], ["Sc", 0.7227, 0.4949, 0.3837], ["O", 0.2634, 0.3622, 0.5076], ["O", 0.1691, 0.9011, 0.4562], ["O", 0.444, 0.8036, 0.5966], ["O", 0.5995, 0.582, 0.253], ["Sc", 0.2232, 0.4768, 0.3598], ["O", 0.9836, 0.7635, 0.8064], ["O", 0.4146, 0.4468, 0.3307], ["O", 0.558, 0.5525, 0.5064], ["O", 0.7554, 0.278, 0.0338], ["Sc", 0.7203, 0.6497, 0.129], ["Sc", 0.8784, 0.3937, 0.9506], ["O", 0.0624, 0.3723, 0.3442], ["Ti", 0.6629, 0.6155, 0.8591], ["O", 0.7949, 0.9739, 0.8385], ["O", 0.2432, 0.1592, 0.3386], ["Sc", 0.2581, 0.1754, 0.5275], ["Sc", 0.0843, 0.418, 0.7299], ["O", 0.8892, 0.0645, 0.0727], ["Sc", 0.9553, 0.6397, 0.4762], ["Sc", 0.3061, 0.9739, 0.2961], ["Sc", 0.0221, 0.9455, 0.1715], ["Ti", 0.5483, 0.1972, 0.697], ["O", 0.9565, 0.824, 0.0565], ["Sc", 0.4635, 0.6629, 0.3565], ["O", 0.5681, 0.3591, 0.6563], ["O", 0.8374, 0.6361, 0.3085], ["Sc", 0.9955, 0.9802, 0.4875], ["Sc", 0.9155, 0.1504, 0.688], ["Sc", 0.7376, 0.1416, 0.9005], ["Sc", 0.5959, 0.9797, 0.2118], ["O", 0.6882, 0.1625, 0.254], ["O", 0.2427, 0.3503, 0.1965], ["O", 0.5888, 0.0689, 0.5926], ["O", 0.6341, 0.7624, 0.4685], ["O", 0.8916, 0.8076, 0.5266], ["O", 0.0093, 0.4969, 0.868], ["O", 0.0808, 0.602, 0.3443], ["O", 0.7509, 0.4799, 0.8258], ["O", 0.6376, 0.0292, 0.0392], ["O", 0.8619, 0.5428, 0.0669], ["O", 0.37, 0.0121, 0.4773], ["O", 0.4973, 0.2418, 0.4351], ["O", 0.9134, 0.2199, 0.8653], ["O", 0.3437, 0.4846, 0.9955], ["Sc", 0.2192, 0.3571, 0.0087], ["O", 0.0768, 0.157, 0.5368], ["O", 0.0761, 0.56, 0.5961], ["Ti", 0.5728, 0.687, 0.6105], ["Ti", 0.224, 0.7111, 0.1184], ["O", 0.4353, 0.0784, 0.1984], ["O", 0.1556, 0.2842, 0.8389], ["O", 0.8272, 0.3866, 0.2584], ["O", 0.0309, 0.3172, 0.08], ["O", 0.2635, 0.521, 0.7424], ["O", 0.2161, 0.7701, 0.681], ["O", 0.9867, 0.9718, 0.6795], ["O", 0.5789, 0.5878, 0.0074], ["O", 0.9547, 0.1772, 0.2875], ["O", 0.3253, 0.206, 0.9835], ["Sc", 0.7573, 0.3922, 0.6494], ["Sc", 0.1142, 0.8924, 0.7891], ["O", 0.9426, 0.3329, 0.6396], ["O", 0.7358, 0.2122, 0.7212], ["O", 0.1947, 0.8588, 0.1931], ["O", 0.7112, 0.8291, 0.1783], ["Sc", 0.6789, 0.1564, 0.4476], ["O", 0.8187, 0.5366, 0.5338], ["Sc", 0.9413, 0.2751, 0.4516], ["Sc", 0.8505, 0.8419, 0.7167], ["Sc", 0.3607, 0.6095, 0.8736], ["Sc", 0.7843, 0.824, 0.361], ["O", 0.1376, 0.0312, 0.8972], ["O", 0.5114, 0.6203, 0.7684], ["O", 0.7048, 0.7189, 0.709], ["O", 0.936, 0.9185, 0.3228], ["Sc", 0.7912, 0.9057, 0.0129], ["O", 0.4552, 0.8551, 0.3152], ["O", 0.2426, 0.0058, 0.6852], ["Sc", 0.5353, 0.9257, 0.4857], ["Sc", 0.4946, 0.169, 0.0378], ["O", 0.1285, 0.0972, 0.1412]]}, "structure_after_r2scan": {"lattice_angstrom": [[10.823, 0.376, -0.043], [0.376, 10.773, -0.118], [-0.043, -0.118, 11.184]], "sites_fractional": [["Sc", 0.9647, 0.5105, 0.2277], ["O", 0.373, 0.2064, 0.6717], ["O", 0.8581, 0.1013, 0.5193], ["Sc", 0.0416, 0.1414, 0.9856], ["Ti", 0.1191, 0.2394, 0.2296], ["O", 0.7713, 0.7284, 0.9509], ["O", 0.5433, 0.1675, 0.854], ["Ti", 0.3001, 0.8789, 0.5933], ["O", 0.6721, 0.9812, 0.3755], ["O", 0.0993, 0.5929, 0.1076], ["O", 0.3009, 0.6055, 0.4805], ["Ti", 0.8133, 0.2291, 0.181], ["O", 0.7582, 0.3255, 0.4679], ["O", 0.237, 0.7499, 0.9567], ["Sc", 0.9735, 0.6618, 0.9698], ["Sc", 0.4055, 0.2747, 0.2717], ["Ti", 0.2043, 0.6399, 0.6091], ["O", 0.5007, 0.3302, 0.1292], ["Sc", 0.4307, 0.41, 0.5188], ["Sc", 0.2814, 0.1467, 0.823], ["O", 0.3449, 0.6483, 0.1902], ["Sc", 0.4634, 0.5093, 0.1099], ["Sc", 0.708, 0.4922, 0.3771], ["O", 0.2502, 0.3619, 0.5057], ["O", 0.1562, 0.8169, 0.5378], ["O", 0.4599, 0.7961, 0.5816], ["O", 0.5898, 0.5815, 0.2438], ["Sc", 0.2065, 0.4737, 0.3643], ["O", 0.0, 0.7572, 0.8181], ["O", 0.3993, 0.4578, 0.3298], ["O", 0.547, 0.5534, 0.4862], ["O", 0.7525, 0.2847, 0.0306], ["Sc", 0.7122, 0.6528, 0.1261], ["Sc", 0.8798, 0.392, 0.953], ["O", 0.0518, 0.3652, 0.3443], ["Ti", 0.6669, 0.6248, 0.8531], ["O", 0.7987, 0.9722, 0.8476], ["O", 0.2519, 0.1711, 0.3315], ["Sc", 0.2655, 0.1729, 0.5186], ["Sc", 0.0896, 0.423, 0.7259], ["O", 0.8936, 0.0695, 0.0727], ["Sc", 0.9311, 0.6309, 0.4895], ["Sc", 0.311, 0.9887, 0.2696], ["Sc", 0.0173, 0.9611, 0.1885], ["Ti", 0.5457, 0.1978, 0.6923], ["O", 0.9745, 0.8261, 0.0682], ["Sc", 0.4454, 0.6518, 0.3491], ["O", 0.5637, 0.3597, 0.6452], ["O", 0.8245, 0.6286, 0.3173], ["Sc", 0.004, 0.9538, 0.5089], ["Sc", 0.9247, 0.1497, 0.6936], ["Sc", 0.7375, 0.1454, 0.8982], ["Sc", 0.6002, 0.989, 0.2074], ["O", 0.6887, 0.167, 0.2555], ["O", 0.2322, 0.3617, 0.1907], ["O", 0.5832, 0.0682, 0.5835], ["O", 0.6503, 0.766, 0.4652], ["O", 0.8864, 0.8074, 0.5373], ["O", 0.0314, 0.4869, 0.8876], ["O", 0.0611, 0.5997, 0.3599], ["O", 0.761, 0.481, 0.8224], ["O", 0.6429, 0.0376, 0.038], ["O", 0.863, 0.5446, 0.0713], ["O", 0.3374, 0.9884, 0.4677], ["O", 0.4915, 0.2464, 0.4302], ["O", 0.9158, 0.2151, 0.8679], ["O", 0.3348, 0.499, 0.9745], ["Sc", 0.198, 0.3855, 0.998], ["O", 0.0889, 0.1319, 0.5288], ["O", 0.0527, 0.575, 0.6133], ["Ti", 0.6084, 0.6782, 0.594], ["Ti", 0.2085, 0.7183, 0.1141], ["O", 0.4363, 0.0912, 0.1839], ["O", 0.1519, 0.2802, 0.8262], ["O", 0.8184, 0.3874, 0.2505], ["O", 0.0275, 0.3138, 0.0788], ["O", 0.2598, 0.5172, 0.72], ["O", 0.2711, 0.751, 0.7231], ["O", 0.9963, 0.9682, 0.6964], ["O", 0.5801, 0.6014, 0.9998], ["O", 0.9592, 0.1667, 0.2786], ["O", 0.316, 0.2232, 0.983], ["Sc", 0.7531, 0.389, 0.6475], ["Sc", 0.1404, 0.8747, 0.8135], ["O", 0.9466, 0.3311, 0.6358], ["O", 0.737, 0.2089, 0.7195], ["O", 0.1913, 0.8606, 0.2112], ["O", 0.7239, 0.8345, 0.1784], ["Sc", 0.6792, 0.1578, 0.4488], ["O", 0.7719, 0.5536, 0.5495], ["Sc", 0.949, 0.2509, 0.4514], ["Sc", 0.863, 0.8419, 0.7283], ["Sc", 0.3519, 0.6189, 0.8419], ["Sc", 0.7914, 0.8288, 0.3583], ["O", 0.1599, 0.0281, 0.9039], ["O", 0.523, 0.6191, 0.7579], ["O", 0.7126, 0.7287, 0.7185], ["O", 0.9489, 0.9102, 0.3393], ["Sc", 0.7996, 0.9071, 0.0162], ["O", 0.4652, 0.8678, 0.2989], ["O", 0.2652, 0.9919, 0.7049], ["Sc", 0.5293, 0.9244, 0.4707], ["Sc", 0.4901, 0.1801, 0.03], ["O", 0.1437, 0.0896, 0.144]]}, "run_times": ["r²SCAN and HSE06 on the channel's crystal in our DFT code (8 atoms): 28 s on 16 vCPUs (AMD EPYC).", "melt, quench and vibrations of the glass with PET-MAD, 6 runs (104 atoms): 1,713 to 5,032 s each on 4 vCPUs (AMD EPYC).", "r²SCAN relaxation of the glass in our DFT code, 6 runs (104 atoms): 136 to 363 s each on 16 vCPUs (AMD EPYC).", "levels of the glass in our DFT code, once with HSE06 and twice with dielectric-dependent PBE0, 6 runs (104 atoms): 237 to 515 s each on 16 vCPUs (AMD EPYC, Intel Xeon).", "melt and quench of the insulator on the channel with PET-MAD, 10 runs (243 atoms): 676 to 1,397 s each on 16 vCPUs (AMD EPYC, Intel Xeon).", "r²SCAN relaxation of the stack in our DFT code, 10 runs (243 atoms): 240 to 429 s each on 16 vCPUs (AMD EPYC, Intel Xeon)."]}